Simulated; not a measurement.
{"formula": "Sr4SbAs2", "space_group": "I-42d", "property": "electric field gradients and quadrupole couplings", "method": {"name": "r²SCAN+rVV10", "program": "dft", "known_error": "In our tests on 74 crystals, 83 quadrupole couplings of various elements lay typically 10% from the measured ones, and within 25% four times in five, though small ones can be far off."}, "notes": ["The gradients are for atoms at rest. Vzz is the tensor's principal value of largest size. A coupling is the size of eQVzz/h, for the isotope's tabulated quadrupole moment Q (Stone, IAEA, INDC(NDS)-0833, 2021).", "Spin–orbit coupling is left out, which can move the gradients at and beside Sb. In our tests it moved some heavy elements' by next to nothing, and Bi's in Bi₂Se₃ by over half."], "caution": "Some of these results are doubtful; see the notes after them.", "structure": {"cell": {"a": 9.634, "c": 9.531}, "sites": [["Sr", "16e", 0.0726, 0.1742, 0.311], ["Sb", "4a", 0, 0, 0], ["As", "8d", 0.374, 0.25, 0.125]], "relaxed_in": "r²SCAN+rVV10", "starting_structure": "a calculated one from the Alexandria database"}, "values": {"sites": {"Sr": {"Vzz_1e21_V_per_m2": -2.68, "asymmetry": 0.72, "isotope": "87Sr", "quadrupole_coupling_size_MHz": 19.8, "highest_NQR_line_MHz": 3.15}, "Sb": {"Vzz_1e21_V_per_m2": 4.98, "asymmetry": 0.0, "isotope": "121Sb", "quadrupole_coupling_size_MHz": 65.4, "highest_NQR_line_MHz": 19.6}, "As": {"Vzz_1e21_V_per_m2": -4.72, "asymmetry": 0.58, "Vzz_axis": "at 27° to its shortest bond (to Sr)", "isotope": "75As", "quadrupole_coupling_size_MHz": 35.5, "highest_NQR_line_MHz": 18.7}}}, "ground_state": {"method": "r²SCAN+rVV10", "program": "dft", "energy_above_hull_meV_per_atom": 56, "magnetic_order": "none"}, "notes_on_the_results": {"notes": ["By Löwdin's projections, As's p orbital along the axis of Vzz holds 1.36 electrons, and the two across it 1.31 each on average. These counts move charge from anions to cations, so they compare only between sites with like neighbours, and to about 0.03 electron. In our tests an imbalance of under 0.2 electron followed the gradient poorly.", "At Sr and Sb, a coarser mesh of k-points may change the gradient by up to a quarter, or by 0.04 × 10²¹ V/m² where it is small."]}, "run_times": {"this_property": ["r²SCAN+rVV10 single point with electric field gradients, 2 runs (14 atoms): 20 s (6×6×6 k-mesh) and 28 s (8×8×8 k-mesh) on 16 vCPUs (AMD EPYC).", "r²SCAN+rVV10 single point (14 atoms, 6×6×6 k-mesh): 15 s on 16 vCPUs (AMD EPYC).", "Together these used 17 vCPU-minutes."]}}